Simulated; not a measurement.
{"material": "amorphous SiO₂/largely crystalline HfO₂ with an oxide layer of V", "family": "dipole layers between amorphous silica and largely crystalline hafnia", "design": {"dopant": "V", "codopant": null, "share": 50}, "added_cations_1e14_per_cm2": {"V": 7.26}, "method": "Learned potentials made this structure. NEP89 quenched the two films, and PET-MAD relaxed them, and then, with every mass set to 25 u, melted the middle of the stack at 5000 K, held it at 3200 K for 4.5 ps, cooled it to 1400 K in 9 ps and then to 100 K, and relaxed it. r²SCAN at 500 eV (PAW, Γ point, dipole correction) then relaxed it for up to 12 steps, towards 0.12 eV/Å. Atoms tagged 0 stayed where the potentials put them, and those tagged 2 moved as one body. The undoped stacks' and crystalline oxides' values were calculated beforehand in the DFT code, with the same PAW files. A threshold shift is the vacuum step of a blank, which is the same stack with a layer of HfO₂, less this stack's.", "check_against_measurements": "This method missed its check: for six elements, differences between mean shifts were 0.32 V off, where 0.25 was allowed and predicting no change gives 0.44. That supports a large change's direction, and not its size. The other quantities are unchecked. No measured shift was compared for V.", "limits": "There is no silicon channel, gate metal or fixed charge, and the layer was put at the interface by hand. The potentials have no explicit long-range electrostatics. PET-MAD's energies favour large dipoles more than r²SCAN's do, so it probably exaggerates differences between layers. The slab's free faces can set its gap. The melt's height is fixed by an assumed volume for each oxide, which the added thickness mostly repeats.", "note": "This is one small glass. Its step scatters from glass to glass by 0.6 to 1.2 V, depending on the layer, so only the mean of many is a prediction. A state's shares are as the DFT code divides it among the atoms, and another division would give other shares.", "zero_of_the_shifts": "The blank only adds HfO₂ to HfO₂, which should shift nothing, yet its vacuum step lies 0.26 ± 0.05 V from that of the stack with no layer, for an unknown cause. So the zero of these shifts is unsure by about that much, and those from the blank were mostly more negative than the measured ones.", "threshold_shift_of_all_cells_V": {"mean": -0.254, "standard_error": 0.067, "cells": 125, "mean_from_the_stack_with_no_layer": 0.003}, "r2SCAN": {"vacuum_step_hafnia_less_silica_eV": -1.231, "slab_gap_eV": 1.626, "highest_filled_state_shares": {"O": 0.95, "Si": 0.0, "Hf": 0.05, "V": 0.0}, "lowest_empty_state_shares": {"O": 0.26, "Si": 0.0, "Hf": 0.01, "V": 0.73}, "threshold_shift_V": -0.772, "largest_force_left_eV_per_angstrom": 0.061, "dopants": {"V": {"effective_coordination_number": 4.09, "oxygen_bond_angstrom": 1.747, "share_of_its_oxygens_on_Si": 0.36, "share_of_its_oxygens_on_Hf": 0.58}}, "Si_O_Si_bridges": 42, "oxygens_on_one_Si": 13, "O_O_bonds": 0}, "structure_from_the_learned_potentials": {"cell_angstrom": [10.5, 10.5, 31.0], "elements": "O O Si O Si Si Si O O O O Si O O O O O O O Si O Si O Si O Si Si O O Si O Si O O O O O Si O O Si O Si Si O O Si O O O O Si Si O O O Si O Si O O O O O O O O Si O Si Si O Hf O O Hf O Hf O O Hf O Hf O O O O O Hf Hf O O Hf O O O O Hf O O Hf O O O O O O O Hf Hf O O O O Hf O Hf O Hf Hf O O Hf Hf Hf O O Hf O O Hf O Hf O O O O Hf O Hf O O O O O O O O V V V O O V V O V V O O O O O O O O O O O V O O", "tags": "0111000110110110100101010110110110111100010001011111101100011000100111012211111112222121122112112121121111221221212222211222112122222111221121211111111111111111111111111111", "positions_angstrom": [[1.367, 3.552, 9.454], [0.704, 4.809, 11.696], [6.961, 4.769, 10.05], [5.084, 4.307, 13.104], [2.68, 0.043, 7.659], [1.785, 3.06, 7.958], [7.221, 2.867, 6.343], [0.958, 9.708, 17.13], [8.697, 8.947, 11.324], [1.906, 1.447, 7.891], [6.699, 0.248, 11.65], [3.39, 7.767, 12.566], [5.672, 4.278, 9.046], [2.184, 6.743, 12.846], [5.223, 8.072, 15.271], [3.459, 10.0, 9.005], [3.633, 0.583, 15.255], [0.466, 3.497, 7.033], [2.461, 7.602, 8.985], [1.376, 0.73, 17.558], [6.526, 1.433, 5.942], [0.695, 6.234, 12.495], [8.234, 2.994, 7.695], [7.937, 10.259, 10.756], [9.153, 5.465, 6.965], [5.775, 5.752, 12.783], [8.05, 3.083, 12.456], [6.089, 9.77, 7.176], [9.118, 0.867, 10.526], [5.969, 1.015, 12.858], [8.081, 5.749, 9.284], [10.32, 8.944, 11.206], [1.031, 2.071, 11.425], [5.876, 3.805, 6.556], [7.36, 7.477, 16.609], [0.174, 7.422, 11.548], [6.409, 5.685, 11.29], [1.525, 3.562, 11.048], [10.291, 7.312, 8.278], [7.688, 7.738, 7.753], [4.943, 3.433, 7.866], [8.332, 4.446, 13.259], [8.811, 6.591, 8.086], [9.366, 3.856, 6.813], [3.839, 0.305, 6.511], [3.535, 8.488, 11.13], [5.399, 0.698, 6.908], [3.054, 3.694, 11.567], [8.507, 5.38, 15.79], [6.671, 6.283, 14.052], [4.707, 6.921, 12.701], [9.305, 4.959, 14.457], [6.279, 6.879, 15.519], [5.242, 8.067, 8.966], [7.638, 3.498, 10.902], [9.344, 2.127, 12.672], [3.756, 8.474, 9.537], [8.5, 3.417, 5.423], [6.584, 8.789, 8.343], [4.572, 1.727, 12.437], [10.257, 6.119, 13.808], [1.533, 9.385, 7.362], [3.312, 3.668, 7.656], [7.314, 9.8, 9.392], [6.912, 2.252, 13.264], [0.505, 9.265, 9.755], [5.182, 1.82, 8.098], [10.226, 1.187, 11.705], [6.569, 1.692, 18.392], [3.96, 3.183, 12.801], [1.046, 8.33, 8.541], [0.265, 10.208, 12.17], [8.445, 9.701, 24.042], [4.947, 0.636, 25.57], [4.364, 3.739, 19.381], [3.188, 0.024, 20.908], [10.335, 8.754, 19.495], [6.798, 3.624, 21.353], [8.377, 9.856, 17.93], [5.31, 6.984, 21.169], [10.293, 8.633, 21.497], [10.192, 5.569, 23.761], [1.44, 4.45, 24.046], [3.195, 0.313, 23.758], [3.193, 5.56, 23.752], [10.338, 3.734, 14.829], [10.195, 0.318, 23.75], [1.146, 1.449, 15.845], [1.374, 4.983, 18.265], [6.695, 7.036, 25.143], [1.443, 0.635, 25.571], [6.782, 9.443, 19.85], [7.089, 8.03, 21.274], [1.44, 3.077, 25.52], [1.59, 1.731, 21.428], [8.469, 9.559, 21.858], [4.94, 3.078, 25.524], [7.742, 0.728, 19.616], [3.192, 3.034, 23.564], [2.892, 1.381, 17.472], [4.642, 1.963, 18.55], [8.442, 5.888, 25.577], [3.118, 8.573, 19.856], [1.096, 7.031, 21.556], [1.335, 4.398, 21.976], [1.587, 0.427, 19.316], [10.193, 8.292, 23.564], [6.694, 8.29, 23.56], [8.617, 5.896, 17.757], [10.194, 7.039, 25.149], [4.944, 5.887, 25.566], [4.956, 4.259, 21.92], [10.195, 3.042, 23.563], [8.864, 7.055, 21.528], [3.195, 7.033, 25.139], [3.194, 8.286, 23.555], [10.195, 1.785, 25.144], [6.696, 0.317, 23.753], [6.695, 1.783, 25.148], [3.102, 3.599, 21.226], [7.694, 7.27, 19.116], [8.445, 0.635, 25.57], [1.444, 9.7, 24.042], [3.194, 1.783, 25.148], [10.216, 5.482, 21.382], [4.562, 9.477, 21.909], [8.443, 8.33, 25.516], [3.207, 7.512, 21.532], [4.943, 8.328, 25.514], [8.446, 3.077, 25.518], [4.943, 4.445, 24.045], [6.695, 5.565, 23.754], [8.444, 4.452, 24.048], [9.584, 1.54, 20.274], [6.809, 4.772, 19.666], [8.558, 4.369, 21.92], [1.446, 8.329, 25.515], [4.945, 9.699, 24.042], [1.577, 3.461, 19.574], [4.986, 5.684, 19.537], [1.446, 5.888, 25.572], [1.604, 7.07, 18.202], [6.689, 3.038, 23.567], [5.817, 9.563, 17.436], [9.809, 7.351, 17.158], [6.932, 1.748, 21.036], [3.445, 9.0, 16.873], [8.756, 2.233, 16.273], [4.157, 4.844, 16.393], [0.452, 8.266, 18.0], [7.184, 8.717, 18.039], [1.99, 3.737, 16.558], [3.297, 9.001, 13.655], [10.209, 2.814, 16.336], [4.242, 8.9, 18.284], [10.148, 5.593, 19.396], [0.721, 1.849, 19.992], [4.357, 9.628, 14.877], [0.238, 1.827, 17.985], [10.113, 4.319, 17.409], [3.45, 5.458, 15.119], [1.576, 9.56, 21.908], [3.173, 5.687, 20.55], [5.706, 10.362, 13.987], [4.313, 0.018, 19.134], [5.082, 7.395, 18.441], [3.992, 1.827, 20.689], [3.007, 2.918, 14.134], [3.428, 5.447, 17.854], [2.718, 2.364, 15.771], [4.411, 3.02, 16.512], [5.754, 5.583, 16.431]]}, "structure_after_r2SCAN": {"cell_angstrom": [10.5, 10.5, 31.0], "elements": "O O Si O Si Si Si O O O O Si O O O O O O O Si O Si O Si O Si Si O O Si O Si O O O O O Si O O Si O Si Si O O Si O O O O Si Si O O O Si O Si O O O O O O O O Si O Si Si O Hf O O Hf O Hf O O Hf O Hf O O O O O Hf Hf O O Hf O O O O Hf O O Hf O O O O O O O Hf Hf O O O O Hf O Hf O Hf Hf O O Hf Hf Hf O O Hf O O Hf O Hf O O O O Hf O Hf O O O O O O O O V V V O O V V O V V O O O O O O O O O O O V O O", "tags": "0111000110110110100101010110110110111100010001011111101100011000100111012211111112222121122112112121121111221221212222211222112122222111221121211111111111111111111111111111", "positions_angstrom": [[1.367, 3.552, 9.454], [0.81, 4.848, 11.699], [6.966, 4.78, 10.04], [5.214, 4.386, 12.98], [2.68, 0.043, 7.659], [1.785, 3.06, 7.958], [7.221, 2.867, 6.343], [1.233, 9.853, 16.926], [8.748, 9.006, 11.315], [1.906, 1.447, 7.891], [6.884, 0.46, 11.569], [3.472, 7.809, 12.573], [5.672, 4.278, 9.046], [2.296, 6.753, 12.841], [5.426, 8.168, 15.175], [3.459, 10.0, 9.005], [3.844, 0.729, 15.053], [0.466, 3.497, 7.033], [2.461, 7.602, 8.985], [1.688, 0.852, 17.389], [6.526, 1.433, 5.942], [0.798, 6.267, 12.502], [8.234, 2.994, 7.695], [8.046, 10.323, 10.68], [9.153, 5.465, 6.965], [5.887, 5.851, 12.732], [8.097, 3.117, 12.458], [6.089, 9.77, 7.176], [9.279, 0.872, 10.41], [6.094, 1.097, 12.804], [8.081, 5.749, 9.284], [10.37, 8.972, 11.227], [1.123, 2.12, 11.478], [5.876, 3.805, 6.556], [7.646, 7.67, 16.428], [0.241, 7.462, 11.586], [6.474, 5.783, 11.227], [1.606, 3.596, 11.036], [10.291, 7.312, 8.278], [7.688, 7.738, 7.753], [4.943, 3.433, 7.866], [8.475, 4.477, 13.222], [8.811, 6.591, 8.086], [9.366, 3.856, 6.813], [3.839, 0.305, 6.511], [3.547, 8.512, 11.126], [5.399, 0.698, 6.908], [3.172, 3.744, 11.426], [8.652, 5.384, 15.778], [6.826, 6.329, 13.986], [4.829, 7.029, 12.684], [9.439, 4.972, 14.434], [6.512, 7.01, 15.439], [5.242, 8.067, 8.966], [7.618, 3.522, 10.919], [9.358, 2.11, 12.589], [3.756, 8.474, 9.537], [8.5, 3.417, 5.423], [6.584, 8.789, 8.343], [4.719, 1.807, 12.309], [10.382, 6.158, 13.825], [1.533, 9.385, 7.362], [3.312, 3.668, 7.656], [7.314, 9.8, 9.392], [6.982, 2.33, 13.349], [0.505, 9.265, 9.755], [5.182, 1.82, 8.098], [10.311, 1.214, 11.656], [6.998, 1.858, 18.299], [4.105, 3.263, 12.65], [1.046, 8.33, 8.541], [0.33, 10.244, 12.163], [8.895, 10.007, 23.765], [5.397, 0.943, 25.292], [4.96, 3.969, 19.114], [3.631, 0.285, 20.684], [10.637, 8.927, 19.237], [7.248, 3.844, 21.06], [8.734, 10.045, 17.709], [5.765, 7.213, 20.899], [10.744, 8.921, 21.223], [10.642, 5.875, 23.484], [1.89, 4.756, 23.769], [3.645, 0.619, 23.48], [3.643, 5.866, 23.474], [10.499, 3.756, 14.752], [10.645, 0.624, 23.472], [1.402, 1.593, 15.714], [1.638, 5.168, 18.015], [7.144, 7.342, 24.866], [1.892, 0.941, 25.293], [7.104, 9.68, 19.614], [7.52, 8.28, 21.011], [1.89, 3.383, 25.243], [2.065, 1.995, 21.226], [8.908, 9.878, 21.508], [5.389, 3.385, 25.247], [8.201, 0.878, 19.511], [3.642, 3.341, 23.287], [3.182, 1.569, 17.294], [5.082, 2.169, 18.285], [8.892, 6.195, 25.299], [3.514, 8.807, 19.633], [1.542, 7.306, 21.281], [1.795, 4.679, 21.699], [1.957, 0.594, 19.153], [10.643, 8.598, 23.286], [7.143, 8.596, 23.282], [8.806, 5.91, 17.753], [10.644, 7.345, 24.871], [5.394, 6.193, 25.288], [5.439, 4.52, 21.633], [10.645, 3.348, 23.285], [9.315, 7.346, 21.314], [3.645, 7.34, 24.862], [3.644, 8.592, 23.278], [10.645, 2.091, 24.867], [7.145, 0.624, 23.475], [7.145, 2.089, 24.87], [3.558, 3.859, 20.959], [7.975, 7.506, 18.959], [8.895, 0.941, 25.293], [1.894, 10.006, 23.764], [3.644, 2.09, 24.871], [10.645, 5.758, 21.179], [5.026, 9.745, 21.642], [8.893, 8.637, 25.239], [3.653, 7.731, 21.289], [5.393, 8.634, 25.236], [8.896, 3.383, 25.241], [5.393, 4.752, 23.768], [7.145, 5.871, 23.477], [8.894, 4.758, 23.771], [10.037, 1.768, 20.172], [7.397, 5.001, 19.253], [8.961, 4.658, 21.646], [1.896, 8.635, 25.237], [5.395, 10.006, 23.764], [2.019, 3.667, 19.302], [5.457, 5.928, 19.256], [1.896, 6.194, 25.294], [1.931, 7.246, 18.008], [7.139, 3.344, 23.29], [6.153, 9.8, 17.2], [10.072, 7.383, 17.02], [7.427, 1.963, 20.899], [3.717, 9.249, 16.672], [8.939, 2.258, 16.232], [4.461, 4.968, 16.269], [0.721, 8.373, 17.747], [7.518, 8.941, 17.804], [2.259, 3.946, 16.35], [3.364, 9.035, 13.662], [10.384, 2.86, 16.275], [4.569, 9.143, 18.07], [10.478, 5.76, 19.21], [1.152, 2.066, 19.815], [4.494, 9.718, 14.797], [0.533, 1.923, 17.859], [10.331, 4.356, 17.327], [3.818, 5.64, 14.99], [2.006, 9.85, 21.653], [3.668, 5.915, 20.31], [5.853, 10.36, 13.831], [4.694, 0.248, 18.89], [5.381, 7.631, 18.18], [4.442, 2.088, 20.408], [3.16, 3.062, 13.979], [3.701, 5.569, 17.703], [2.948, 2.539, 15.628], [4.707, 3.142, 16.3], [6.045, 5.736, 16.442]]}, "run_times": ["melt and quench of 2 cells with the learned potential PET-MAD, 64 runs (172 atoms): 2,081 to 5,936 s each on 4 vCPUs (AMD EPYC, Intel Xeon).", "r²SCAN relaxation, 128 runs (172 atoms): 104 to 733 s each on 16 vCPUs (AMD EPYC, Intel Xeon).", "HSE06 single point, 4 runs (172 atoms): 557 to 805 s each on 16 vCPUs (AMD EPYC)."]}